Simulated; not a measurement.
{"formula": "PuVCl5", "space_group": "P2_1/m", "property": "orbital make-up of the electronic states", "method": {"name": "r²SCAN+U+rVV10 (U = 1 eV on V), with Löwdin's projections of the states", "program": "our DFT code", "known_error": "In our tests on eleven compounds of Cr to Ni, VASP's U, which acts on other orbitals than our DFT code's, gave the d states 1 to 9 points more of the valence edge, in one made the lowest empty state another band's, and moved the d states' centre up by up to 0.4 eV and the anion's p down by up to 0.6 in the five where those were compared, while another choice of orbitals often changes a share by 10 to 60% of itself."}, "notes": ["Our DFT code projects the states on free atoms' orbitals, made orthogonal by Löwdin's method, and our own script averages over energy, so counts and shares are approximate.", "A shell's centre is the mean energy of the middle 80% of its filled states, over all its element's atoms, and its marks are the means around their 10% and 90% points. Its count includes its share of the bonds, so a formally empty shell has one too.", "The U lowers the filled states of the shell that it acts on and raises the empty ones, so these figures depend on its size.", "In reality the 5f states of Pu are much changed by spin–orbit coupling and by correlation, which are left out, so their figures are only a rough guide.", "The shares of the highest filled and the lowest empty state are means over any states that are degenerate with them. Those within 0.3 eV can differ, since a flatter band nearby can outweigh that state.", "The rest of the states lies in shells that aren't named, such as most elements' outer s, or in no orbital, as between the atoms. Most metals' empty p shells aren't projected on, so their neighbours' counts and shares take in part of that weight.", "The d shell of Pu is wide enough to take in part of the neighbours' states, so its weight in the filled states can be too high.", "The remaining notes are on the crystal's structure and ground state.", "A partly filled 5f shell has several states in r²SCAN, and a calculation can end in one that is up to 0.1 eV per atom above the lowest, with another gap and another ranking of the magnetic orders.", "r²SCAN puts the filled 5f levels of plutonium too high and the empty ones too low, so the real gap may be much wider than r²SCAN's, as it was by 1.5 to 2 eV in our tests of three dioxides.", "r²SCAN+U+rVV10 can choose the wrong magnetic order, or give one to a crystal that really has none."], "caution": "The crystal's structure or ground state is in some doubt; see the notes after the results.", "values": {"filled_shells": {"Pu 6d": {"electrons_per_atom": 1.8, "centre_eV": null, "lower_mark_eV": null, "upper_mark_eV": -3.2}, "Pu 5f": {"electrons_per_atom": 5.2, "centre_eV": -0.93, "lower_mark_eV": -2.6, "upper_mark_eV": -0.2}, "V 3d": {"electrons_per_atom": 3.6, "centre_eV": -0.97, "lower_mark_eV": -4.4, "upper_mark_eV": -0.1}, "Cl 3p": {"electrons_per_atom": 5.4, "centre_eV": -3.81, "lower_mark_eV": -5.1, "upper_mark_eV": -2.7}}, "shares_within_0.3_eV_of_the_valence_band_top_percent": {"V 3d": 59, "Pu 5f": 31, "Cl 3p": 9, "the rest": 1}, "shares_within_0.3_eV_of_the_conduction_band_bottom_percent": {"Pu 5f": 92, "Cl 3p": 5, "Pu 6d": 1, "the rest": 1}, "shares_of_the_highest_filled_state_percent": {"V 3d": 70, "Pu 5f": 16, "Cl 3p": 12, "the rest": 1}, "shares_of_the_lowest_empty_state_percent": {"Pu 5f": 98, "Cl 3p": 1, "Pu 6d": 1}}, "structure": {"cell": {"a": 6.97, "b": 3.819, "c": 13.55, "beta": 94.33}, "sites": [["Pu", "2e", 0.1551, 0.25, 0.1453], ["V", "2e", 0.6056, 0.25, 0.6008], ["Cl", "2e", 0.1191, 0.25, 0.9236], ["Cl", "2e", 0.2868, 0.25, 0.5052], ["Cl", "2e", 0.4937, 0.25, 0.2937], ["Cl", "2e", 0.603, 0.25, 0.9103], ["Cl", "2e", 0.9184, 0.25, 0.7026]], "relaxed_in": "r²SCAN+U+rVV10 (U = 1 eV on V)", "starting_structure": "a calculated one from the Alexandria database"}, "ground_state": {"method": "r²SCAN+U+rVV10", "program": "our DFT code", "energy_above_hull_meV_per_atom": 49, "magnetic_order": "antiferromagnetic"}, "notes_on_the_results": {"notes": ["Part of Pu 6d lies far down, among the s bands, which pull its lower mark down to −16.0 eV, and can pull its centre too, which comes out at −6.88 eV, so neither is given as a value.", "Energies are from the valence-band top, and states are counted down to −12 eV, or −17 for Pu 6d, V 3d and Cl 3p. A shell may have gaps between its marks, so its centre is a mean and needn't be a level. Weight in a distant band can pull a mark far out, and the centre too.", "The remaining notes are on the crystal's structure and ground state.", "The ground state's moments on plutonium are the spins alone, without the orbital moments that spin–orbit coupling brings. The real moments on plutonium, and their order, may be quite different, or they may vanish."]}, "run_times": {"this_property": ["Our DFT code, r²SCAN+U+rVV10 single point with density of states (28 atoms, 72 k-points, 240-point k-mesh for the density of states, spin-polarised): 4.9 min on 16 vCPUs (Intel Xeon)."]}}